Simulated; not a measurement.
{"formula": "In3NpCl7", "space_group": "Cm", "property": "effective masses", "method": {"name": "r²SCAN+rVV10 without spin–orbit coupling or phonons, as the bare bands' conductivity masses, averaged over each edge's carriers at 300 K", "program": "The DFT code and BoltzTraP2 26.3.1", "known_error": "We have no test on magnets or on bands as narrow as its electrons', whose masses depend strongly on the functional, and whose real carriers often hop as small polarons."}, "notes": ["A carrier's mass is the harmonic mean over directions.", "The distance to the next band is the least at one k-point, among the states within 0.1 eV of the edge.", "A density-of-states mass is that of one band with both spins which would hold as many carriers.", "The moments are held in their order, which a real crystal may have lost at 300 K. Another order, even of nearly the same energy, can halve or double a heavy mass.", "In reality an actinide's 5f bands are much changed by spin–orbit coupling and by correlation, which are left out, so the figures for any edge that is made of them are only a rough guide.", "Coordinates of k are in the reciprocal axes of the conventional cell.", "The remaining notes are on the crystal's structure and ground state.", "A partly filled 5f shell has several states in r²SCAN, and a calculation can end in one that is up to 0.1 eV per atom above the lowest, with another gap and another ranking of the magnetic orders.", "The ground state's moments on neptunium are the spins alone, without the orbital moments that spin–orbit coupling brings. The real moments on neptunium, and their order, may be quite different, or they may vanish.", "r²SCAN puts the filled 5f levels of neptunium too high and the empty ones too low, so the real gap may be much wider than r²SCAN's, as it was by 1.5 to 2 eV in our tests of three dioxides.", "r²SCAN+rVV10 can choose the wrong magnetic order, or give one to a crystal that really has none."], "caution": "Some of these results are doubtful; see the notes after them.", "values": {"electron_mass_mₑ": 29, "electron_masses_by_direction_mₑ": {"at 10° from a": 24, "along b": 31, "at 10° from the normal to the ab plane": 31}, "electron_density_of_states_mass_mₑ": 11, "effective_density_of_conduction_states_at_300_K_per_cm3": 8.6e+20, "conduction_bottom_at": "near k = (0.79, 0, −0.61)", "distance_to_the_next_conduction_band_of_its_spin_eV": 0.0, "distance_to_the_conduction_bottom_of_the_other_spin_eV": 0.77, "hole_mass_mₑ": 1.1, "hole_masses_by_direction_mₑ": {"at 3° from c": 0.7, "along b": 1.1, "at 3° from the normal to the bc plane": 2.7}, "hole_density_of_states_mass_mₑ": 1.4, "effective_density_of_valence_states_at_300_K_per_cm3": 4.1e+19, "valence_top_at": "zone-boundary point k = (0.5, 0.5, 0)", "distance_to_the_next_valence_band_of_its_spin_eV": 0.4, "distance_to_the_valence_top_of_the_other_spin_eV": 0.21}, "structure": {"cell": {"a": 9.71, "b": 9.535, "c": 7.531, "beta": 112.78}, "sites": [["In", "2a", 0, 0, 0], ["In", "4b", -0.0187, 0.2349, 0.5733], ["Np", "2a", 0.5471, 0, 0.1091], ["Cl", "2a", 0.3894, 0, 0.3289], ["Cl", "2a", 0.636, 0, 0.813], ["Cl", "2a", 0.8666, 0, 0.2633], ["Cl", "4b", 0.1452, 0.2619, 0.3138], ["Cl", "4b", 0.3489, 0.1824, 0.8944]], "relaxed_in": "r²SCAN+rVV10", "starting_structure": "a calculated one from the Alexandria database"}, "ground_state": {"method": "r²SCAN+rVV10", "program": "dft", "energy_above_hull_meV_per_atom": 102, "magnetic_order": "ferromagnetic", "kind_of_order_is_decided_in_this_method": false}, "notes_on_the_results": {"notes": ["The gap of these bands, 0.65 eV, is well under HSE06's, 1.56, so their edges may be other states than the real ones, or have other shapes.", "The remaining notes are on the crystal's structure and ground state.", "The crystal's relaxation moved far from the starting structure.", "The magnetic order is undecided, since the lowest states are too close to rank with confidence.", "The gap depends on the order: in r²SCAN+rVV10 and on the same k-points, another state, with opposed spins and no net moment, has a gap that is 0.13 eV wider."]}, "run_times": {"this_property": ["r²SCAN+rVV10 single point with band energies, 6 runs (11 atoms, 192 k-points, spin-polarised): from 2.0 min (bands at 1 k-point) to 5.3 min (bands at 284 k-points) on 16 vCPUs (Intel Xeon), summing to 21 min.", "BoltzTraP2, band interpolation and Boltzmann transport (11 atoms, 8 bands, 558 irreducible k-points): 8 s on 4 vCPUs (AMD EPYC).", "Together these used 5.6 vCPU-hours."]}}